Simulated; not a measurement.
{"formula": "CoTiO3", "space_group": "R-3", "property": "the electronic permittivity and Born charges in a chosen functional, on the same structure", "method": {"name": "the electrons' response, starting from the crystal as relaxed in r²SCAN+U (U = 2.3 eV on Co and 1.4 eV on Ti)", "program": "our DFT code", "settings": {"functional": "hse06"}, "run_in": "HSE06", "as_run": ["Our DFT code calculated the response to a field by perturbation theory in HSE06, on the structure from r²SCAN+U, in its magnetic order."], "by_quantity": ["birefringence: HSE06, on the structure from r²SCAN+U, of the electrons alone, at long wavelengths; in size", "electronic permittivity: HSE06, on the structure from r²SCAN+U", "refractive index: HSE06, on the structure from r²SCAN+U, of the electrons alone, at long wavelengths"], "in_general": "Perturbation theory in the chosen functional, with no U, gives the electrons' response to a uniform field, with local fields and exchange and correlation. The structure and magnetic order stay the ground state's, so a difference between functionals is the electrons' alone. Against about 20 crystals' measurements, the mean permittivity in PBEsol was typically 10% high, in r²SCAN 4% high and in HSE06 2% off, more at narrow gaps. Our DFT code, or in a repeat VASP, gives the permittivity and the Born charges, and our own scripts impose the crystal's symmetry and the charges' sum rule, and take square roots for the indices."}, "structure": {"cell": {"a": 5.08, "c": 13.897}, "sites": [["Co", "6c", 0, 0, 0.1432], ["Ti", "6c", 0, 0, 0.3546], ["O", "18f", 0.0183, 0.3719, 0.9208]], "relaxed_in": "r²SCAN+U (U = 2.3 eV on Co and 1.4 eV on Ti)", "starting_structure": "a measured one from the Crystallography Open Database"}, "values": {"electronic_permittivity_in_HSE06": 5.16, "refractive_index_in_HSE06": 2.271, "birefringence_in_HSE06": 0.173}, "notes_on_the_results": {"notes": ["Our DFT code calculated the response to a field by perturbation theory in HSE06, on the structure from r²SCAN+U, in its magnetic order.", "Electronic permittivity ε∞, with the ions held: 5.42 in the plane of a and b and 4.64 along c, with a mean of 5.16. Well below the gap and above the vibrations, the mean gives a refractive index of 2.271, and the birefringence is 0.173, with the lower index for a field along c.", "Born charges in e, as means over directions: Co +2.45 (principal values +2.31, +2.31 and +2.74), Ti +5.11 (principal values +3.71, +5.81 and +5.81), O −2.52 (principal values −3.68, −2.48 and −1.41)."]}, "run_times": {"this_calculation": ["Our DFT code, HSE06 single point (20 atoms, 25 k-points, spin-polarised): 1.9 min on 16 vCPUs (AMD EPYC).", "Our DFT code, HSE06 DFPT permittivity and Born charges with their ground state (20 atoms, 25 k-points, spin-polarised): 17 min on 32 vCPUs (AMD EPYC).", "Together these used 9.4 vCPU-hours."]}}